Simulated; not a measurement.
{"reaction": "[WO₃(OH)]⁻ + H₄SiO₄ ⇌ [WO₃(H₃SiO₄)]⁻ + H₂O", "what": "Exchange of hydroxide, oxide or water for H₄SiO₄, to give W(VI) with 1 × silicate, at a net charge of −1", "ligand": {"name": "silicate", "as_a_neutral_molecule": "H₄SiO₄", "SMILES_without_its_movable_protons,_and_with_its_donors_numbered": "[O-:1][Si]([O-:2])([O-:3])[O-:4]"}, "about": "An equilibrium in water at 25 °C and infinite dilution, of the sort that decides what wet etches, cleans and polishes dissolve and keep in solution. A complex here has one central atom, and is given in its lowest form found, with whatever number of bound waters that has. Ions and ligands are crossed to fill series, so many of these species would really precipitate, polymerise or react further, or form too slowly to be seen, and none of that is considered.", "series": ["Exchange of hydroxide, oxide or water for H₄SiO₄, to give M(VI) with 1 × silicate, at a net charge of −1", "Exchange of hydroxide, oxide or water for L, with a charge of 0, to give W(VI) with 1 × L, at a net charge of −1", "Exchange of hydroxide, oxide or water for H₄SiO₄, to give W(VI) with n × silicate, at a net charge of −1", "Exchange of hydroxide, oxide or water for H₄SiO₄, to give W(VI) with 1 × silicate, at a net charge of q"], "method": {"solvent": "There are two models of the water, both inside a continuum. The fuller one gives each solute 12 explicit outer waters, beyond any that are bound to its centre. The other has no outer waters. The continuum has no hydrogen bonds, and hydrates small or highly charged ions too weakly, so without outer waters a reaction that neutralises charge is often too favourable by many powers of ten.", "structures": "The learned potential OrbMol-v2, with a cheap continuum and corrections from DFT, searched the number of bound waters, the donors, the protons' places, the shape and the conformation. The lowest forms were then relaxed in B3LYP-D4 by PySCF, in C-PCM water with SMD's radii, with def2-SVP on H to F, def2-TZVP on heavier atoms (less the main groups' f functions), and diffuse functions on N, chalcogens and halogens. They were ranked by their free energy in ωB97M-V, the main method, less 8 kJ/mol for each bound water, which is our estimate of its gain from outer waters. The lowest was given outer waters, as were any close second and any likely form with one or two more bound waters, which may last only among outer ones. The lowest of those was then taken, by that method and the potential's vibrations, or by DFT's own where those were in doubt. It's used in every method. The model with no outer waters uses the form from which that cluster was begun, which needn't be its own lowest. Except under its clusters, a species is described below as it is with no outer waters.", "outer_waters": "The learned potential searched about 250 arrangements of the outer waters on that form, and B3LYP-D4 relaxed the whole of the likeliest cluster in which the solute keeps its protons and ligands. Its vibrations are from one-sided differences of DFT's forces, less the potential's estimate of their anharmonic error. A solute X has the chemical potential of X(H₂O)₁₂, less that of (H₂O)₁₂ at a twelfth of the liquid's concentration. One minimum so stands for the liquid's many arrangements. Bound waters may come off as it relaxes, which leaves more than 12 outer ones, and those further ones are subtracted at water's own chemical potential. The solute's conformation isn't searched again among the waters, so it may keep an inner hydrogen bond that they would really open. A free ligand, or an ion with only water's ligands, usually has the mean of two or three independent searches. Any CCSD(T) value with outer waters is ωB97M-V's, plus what CCSD(T) changes in the reaction without them, in which each proton is for this counted as H₃O⁺ less H₂O. There is none if a species has another form among the waters.", "free_energies": "All methods share the terms for nuclear motion: a rigid rotor with B3LYP-D4's unscaled harmonic vibrations, from differences of its forces, with Grimme's free-rotor entropy for modes under about 100 cm⁻¹. Small imaginary wavenumbers, which waters' nearly free turns often give, count as real. The terms include the spin's multiplicity and the symmetry number, which for a complex and its clusters is that of its donors on the nearest ideal polyhedron, halved if it's chiral and its ligand isn't. A linear complex has the whole molecule's, if that is larger. Other forms, conformers and orbital degeneracy aren't counted. Solutes are at 1 mol/L, and water is the pure liquid.", "stand_ins": "So it searched again, with a closed-shell element standing in for the centre, for the forms and outer waters of [WO₃(OH)]⁻, and for the forms and outer waters of [WO₃(H₃SiO₄)]⁻. DFT relaxed both results with the real element, and the second was taken if it was clearly lower or a new form.", "energies": "Final energies are single points by PySCF, in the def2-TZVPD basis with density fitting, in SMD's continuum of water at 25 °C, with SMD18's radii for Br and I and at least 2 Å for each metal. Elements past Kr have def2's scalar-relativistic core potentials, and there is no other relativity, no spin–orbit coupling and no counterpoise correction. The second continuum is C-PCM, with 1.2 times the van der Waals radii (1.32 Å for H, and at least 2.4 Å for metals) and no surface tensions. The values in a vacuum are on the same structures. There most ions with two or more negative charges don't bind their last electrons, which only the basis holds in. CCSD(T) is a composite estimate of its basis limit in a vacuum, with ωB97M-V's solvation energy added: Hartree–Fock in quadruple zeta, MP2's correlation extrapolated from triple and quadruple zeta (both by PySCF), and Psi4's DLPNO-CCSD(T) less its local MP2 in triple zeta, with its normal cut-offs, but for a tight one on pairs and looser ones on triples. The bases are jun-cc-pV(n+d)Z for H, B to F and Al to Cl, cc-pwCVnZ for the d block, and aug-cc-pwCVnZ less its highest diffuse shell for the heavier p block, with core potentials from Cu on. The d block's outer cores and the heavier p block's d shells are correlated, and other cores are frozen. On 14 small reactions of ours, the local approximation was 0.014 eV (0.6% of their mean size) from canonical CCSD(T) on average, and at most 0.04 eV (3%), and bound every complex a little too weakly. The local approximation can err more for a metal's oxo ions than for other species. On seven such reactions it was within 0.04 eV of canonical CCSD(T) for four, and off by 1.0, 2.2 and 2.3 powers of ten for the rest, the last being for HMnO₄'s pKa with no outer waters, which it puts at −2.0 against the canonical −4.3 (about 50% off).", "water": "With outer waters, a water molecule's chemical potential is the step from (H₂O)₁₂ to (H₂O)₁₃, by the means of about 16 searches of each. Without them, it's that of one molecule in the continuum, at 55.34 mol/L.", "properties": "Charges, spins and Wiberg's bond orders are of ωB97M-V's orbitals in SMD, in intrinsic atomic orbitals that are built on the free atoms' Hartree–Fock orbitals. The frontier levels are that calculation's too, where the lowest empty one is often a diffuse state, and the dipole is about the centre of mass.", "tests": "Of 464 species that were searched again with twice the starts, 13 came out over 14 kJ/mol lower with outer waters, which is 2.5 powers of ten in a constant, and 13 as much higher. The largest fall was 25 kJ/mol. Of 925 searches of outer waters on ions that had several, 1 ended over 25 kJ/mol above their middle one, or the lower of two. Such a stray is left out, but wouldn't be noticed in a complex with a ligand, which nearly always has only one. In 189 reactions with no outer waters, ωB97M-V/def2-QZVPPD was 2.9 kJ/mol from the main method on average (4.2% of their free energies' mean size). In 189 reactions with no outer waters, ωB97M-V by Psi4 was 0.9 kJ/mol from the main method on average (1.3% of their free energies' mean size).", "runs": "The runs below include those on rival forms, whose warnings needn't apply to the forms that are used."}, "results": [{"model": "with 12 outer waters", "equation": "[WO₃(OH)]⁻ + H₄SiO₄ ⇌ [WO₃(H₃SiO₄)]⁻ + H₂O", "known_error": "We found too few measured constants of this sort to check it. As a rough guide, this is the check of our binding constants. Against 553 binding constants that were measured, or follow from measured constants, ωB97M-V's values with 12 outer waters were 2.5 powers of ten off on average (50% of their mean size), with a mean error of +1.8.", "scatter": "Independent searches of one solute's outer waters scatter by about 6 kJ/mol, which here is a standard deviation of about 1.4 in the value.", "log₁₀ K of exchange": {"ωB97M-V": 2.2, "PBE0-D3(BJ)": 2.5, "r²SCAN-D4": 1.5, "CCSD(T)": 2.8}, "agreement": "The 4 methods agree in sign, and span 1.3, or 59% of ωB97M-V's value. They share the structures and the model of the water, whose errors aren't in that spread."}, {"model": "with no outer waters", "equation": "[WO₃(OH)]⁻ + H₄SiO₄ ⇌ [WO₃(H₃SiO₄)]⁻ + H₂O", "known_error": "We found too few measured constants of this sort to check it. As a rough guide, this is the check of our binding constants. Against 553 binding constants that were measured, or follow from measured constants, ωB97M-V's values with no outer waters were 9.3 powers of ten off on average (185% of their mean size), with a mean error of +9.3.", "log₁₀ K of exchange": {"ωB97M-V": 0.8, "PBE0-D3(BJ)": 1.0, "r²SCAN-D4": 0.6, "LC-ωPBE-D3(BJ)": 1.3, "CCSD(T)": 1.4}, "agreement": "The 5 methods agree in sign, and span 0.8. They share the structures and the model of the water, whose errors aren't in that spread.", "in_another_continuum": {"ωB97M-V in C-PCM": 1.1}}], "free_energy's_parts_kJ_per_mol": {"ωB97M-V energy in a vacuum": -26.9, "ωB97M-V SMD solvation": 3.1, "B3LYP-D4 nuclear motion, with spin and symmetry": 19.4, "total with no outer waters": -4.4, "ωB97M-V change to the model with outer waters": -7.9, "total with 12 outer waters": -12.3}, "species": [{"species": "[WO₃(OH)]⁻", "spin": "singlet", "coordination_number": 4, "shape": "tetrahedral", "bonds_to_the_centre": [{"donor": "O", "B3LYP-D4_lengths_Å": [1.763, 1.764, 1.764], "ωB97M-V_bond_orders": [1.48, 1.46, 1.46]}, {"donor": "OH", "B3LYP-D4_lengths_Å": [1.92], "ωB97M-V_bond_orders": [0.77]}], "ωB97M-V_charges_e": {"W": 2.06, "O, on average": -0.88, "OH": -0.44}, "most_positive_proton": {"on": "O", "ωB97M-V_charge_e": 0.421, "B3LYP-D4_bond_length_Å": 0.972}, "ωB97M-V_levels_eV": {"highest filled": -10.281, "lowest empty": 0.87}, "ωB97M-V_dipole_D": 5.67, "ωB97M-V_SMD_solvation_energy_kJ_per_mol": -296.2, "CCSD_T1_diagnostic": 0.0234, "B3LYP-D4_zero_point_energy_kJ_per_mol": 54.7, "symmetry_number": 3, "searched": {"relaxations by the learned potential": 528, "constitutions ranked by DFT": 26, "forms that DFT began to relax": 17}, "other_forms": [{"form": "[WO₂(OH)₃]⁻", "spin": "singlet", "shape": "trigonal bipyramidal", "donors": {"O": 2, "OH": 3}, "free_energy_above_it_with_no_outer_waters_kJ_per_mol": {"ωB97M-V": 18.7, "PBE0-D3(BJ)": 23.8, "r²SCAN-D4": 16.5, "LC-ωPBE-D3(BJ)": 19.2}}, {"form": "[WO₂(OH)₃(H₂O)]⁻", "spin": "singlet", "shape": "octahedral", "donors": {"O": 2, "OH": 3, "H₂O": 1}, "free_energy_above_it_with_no_outer_waters_kJ_per_mol": {"ωB97M-V": 30.1, "PBE0-D3(BJ)": 40.4, "r²SCAN-D4": 26.9, "LC-ωPBE-D3(BJ)": 34.2}}], "forms_compared_with_outer_waters": {"about": "Each is from its own search, and as DFT left it. Their free energies are by ωB97M-V and the learned potential's vibrations, and are unsure by about 10 kJ/mol. ", "forms": [{"form": "[WO₃(OH)]⁻", "spin": "singlet", "shape": "tetrahedral", "donors": {"O": 3, "OH": 1}, "free_energy_kJ_per_mol": 0}, {"form": "[WO₂(OH)₃(H₂O)]⁻", "spin": "singlet", "shape": "octahedral", "donors": {"O": 2, "OH": 3, "H₂O": 1}, "free_energy_kJ_per_mol": 12}]}, "its_clusters_with_outer_waters": [{"hydrogen_bonds_given_to_the_outer_waters": 1, "hydrogen_bonds_taken_from_them": 6, "ωB97M-V_charge_on_them_e": -0.22, "B3LYP-D4_bonds_to_the_centre_Å": {"O": [1.767, 1.769, 1.77], "OH": [1.892]}, "ωB97M-V_chemical_potential_less_that_with_no_outer_waters_kJ_per_mol": 5.7}, {"hydrogen_bonds_given_to_the_outer_waters": 1, "hydrogen_bonds_taken_from_them": 7, "ωB97M-V_charge_on_them_e": -0.25, "B3LYP-D4_bonds_to_the_centre_Å": {"O": [1.768, 1.771, 1.773], "OH": [1.878]}, "ωB97M-V_chemical_potential_less_that_with_no_outer_waters_kJ_per_mol": -3.4}]}, {"species": "H₄SiO₄", "spin": "singlet", "the_ligands'_movable_protons_are_on": {"O": 4}, "most_positive_proton": {"on": "O", "ωB97M-V_charge_e": 0.428, "B3LYP-D4_bond_length_Å": 0.969}, "ωB97M-V_most_negative_donor's_charge_e": -0.92, "ωB97M-V_levels_eV": {"highest filled": -11.719, "lowest empty": 0.585}, "ωB97M-V_dipole_D": 0.04, "ωB97M-V_SMD_solvation_energy_kJ_per_mol": -61.8, "CCSD_T1_diagnostic": 0.011, "B3LYP-D4_zero_point_energy_kJ_per_mol": 146.7, "symmetry_number": 2, "searched": {"relaxations by the learned potential": 176, "constitutions ranked by DFT": 1, "forms that DFT began to relax": 5}, "its_clusters_with_outer_waters": [{"hydrogen_bonds_given_to_the_outer_waters": 4, "hydrogen_bonds_taken_from_them": 5, "ωB97M-V_charge_on_them_e": 0.13, "ωB97M-V_chemical_potential_less_that_with_no_outer_waters_kJ_per_mol": 3.9}, {"hydrogen_bonds_given_to_the_outer_waters": 4, "hydrogen_bonds_taken_from_them": 5, "ωB97M-V_charge_on_them_e": 0.13, "ωB97M-V_chemical_potential_less_that_with_no_outer_waters_kJ_per_mol": 3.7}, {"hydrogen_bonds_given_to_the_outer_waters": 4, "hydrogen_bonds_taken_from_them": 5, "ωB97M-V_charge_on_them_e": 0.12, "ωB97M-V_chemical_potential_less_that_with_no_outer_waters_kJ_per_mol": 6.5}]}, {"species": "[WO₃(H₃SiO₄)]⁻", "spin": "singlet", "coordination_number": 4, "shape": "tetrahedral", "bonds_to_the_centre": [{"donor": "O of H₃SiO₄", "B3LYP-D4_lengths_Å": [1.906], "ωB97M-V_bond_orders": [0.73]}, {"donor": "O", "B3LYP-D4_lengths_Å": [1.761, 1.762, 1.762], "ωB97M-V_bond_orders": [1.48, 1.48, 1.48]}], "ωB97M-V_charges_e": {"W": 2.07, "H₃SiO₄": -0.47, "O, on average": -0.87}, "the_ligands'_movable_protons_are_on": {"O": 3}, "most_positive_proton": {"on": "O", "ωB97M-V_charge_e": 0.427, "B3LYP-D4_bond_length_Å": 0.969}, "ωB97M-V_levels_eV": {"highest filled": -10.312, "lowest empty": 0.597}, "ωB97M-V_dipole_D": 9.89, "ωB97M-V_SMD_solvation_energy_kJ_per_mol": -324.1, "CCSD_T1_diagnostic": 0.0199, "B3LYP-D4_zero_point_energy_kJ_per_mol": 145.5, "symmetry_number": 3, "searched": {"relaxations by the learned potential": 1320, "constitutions ranked by DFT": 110, "forms that DFT began to relax": 35}, "other_forms": [{"form": "[WO₂(H₃SiO₄)(OH)₂]⁻", "spin": "singlet", "shape": "square pyramidal", "donors": {"O of H₃SiO₄": 1, "O": 2, "OH": 2}, "the_ligands'_movable_protons_are_on": {"O": 3}, "free_energy_above_it_with_no_outer_waters_kJ_per_mol": {"ωB97M-V": 9.8, "PBE0-D3(BJ)": 14.3, "r²SCAN-D4": 7.2, "LC-ωPBE-D3(BJ)": 11.1}}, {"form": "[WO₂(H₃SiO₄)(OH)₂(H₂O)]⁻", "spin": "singlet", "shape": "octahedral", "donors": {"O of H₃SiO₄": 1, "O": 2, "OH": 2, "H₂O": 1}, "the_ligands'_movable_protons_are_on": {"O": 3}, "free_energy_above_it_with_no_outer_waters_kJ_per_mol": {"ωB97M-V": 22.2, "PBE0-D3(BJ)": 30.8, "r²SCAN-D4": 16.2, "LC-ωPBE-D3(BJ)": 27.0}}], "B3LYP-D4_harmonic_wavenumbers_cm⁻¹": "31i 14 34 134 174 184 212 246 288 291 300 306 306 344 370 386 485 776 790 834 846 848 862 920 929 948 1034 3805 3812 3815", "B3LYP-D4_atoms_Å": "W 0.000 0.000 0.000; O 0.756 1.536 0.840; Si 1.137 2.603 1.997; O 0.506 4.019 1.469; O 0.576 2.165 3.468; O 2.749 2.675 2.253; O -1.164 0.492 -1.229; O -0.825 -1.009 1.184; O 1.267 -0.952 -0.771; H 0.626 4.810 2.016; H -0.381 2.093 3.598; H 3.330 2.885 1.507", "forms_compared_with_outer_waters": {"about": "Each is from its own search, and as DFT left it. Their free energies are by ωB97M-V and B3LYP-D4's vibrations, since the learned potential's were in doubt here.", "forms": [{"form": "[WO₃(H₃SiO₄)]⁻", "spin": "singlet", "shape": "tetrahedral", "donors": {"O of H₃SiO₄": 1, "O": 3}, "the_ligands'_movable_protons_are_on": {"O": 3}, "free_energy_kJ_per_mol": 0}, {"form": "[WO₂(H₃SiO₄)(OH)₂(H₂O)]⁻", "spin": "singlet", "shape": "octahedral", "donors": {"O of H₃SiO₄": 1, "O": 2, "OH": 2, "H₂O": 1}, "the_ligands'_movable_protons_are_on": {"O": 3}, "free_energy_kJ_per_mol": 4}, {"form": "[WO₂(H₃SiO₄)(OH)₂]⁻", "spin": "singlet", "shape": "square pyramidal", "donors": {"O of H₃SiO₄": 1, "O": 2, "OH": 2}, "the_ligands'_movable_protons_are_on": {"O": 3}, "free_energy_kJ_per_mol": 21}]}, "its_clusters_with_outer_waters": [{"hydrogen_bonds_given_to_the_outer_waters": 3, "hydrogen_bonds_taken_from_them": 7, "ωB97M-V_charge_on_them_e": -0.1, "B3LYP-D4_bonds_to_the_centre_Å": {"O of H₃SiO₄": [1.877], "O": [1.759, 1.77, 1.771]}, "ωB97M-V_chemical_potential_less_that_with_no_outer_waters_kJ_per_mol": -11.0}], "the_first_cluster's_B3LYP-D4_atoms_Å": "W 0.000 0.000 0.000; O 0.978 0.880 1.339; Si 1.676 1.937 2.382; O 1.635 3.438 1.731; O 0.865 1.900 3.798; O 3.211 1.509 2.666; O -1.458 0.919 -0.403; O -0.480 -1.609 0.562; O 0.976 -0.185 -1.452; H 0.784 3.965 1.838; H -0.041 1.476 3.816; H 3.803 1.243 1.904; O -1.960 -1.565 2.929; H -2.880 -1.630 2.569; H -1.393 -1.629 2.129; O 3.325 1.364 -1.567; H 2.523 0.798 -1.570; H 2.985 2.270 -1.367; O -0.100 4.305 4.863; H 0.608 4.859 5.225; H 0.344 3.472 4.588; O -4.468 -1.649 1.816; H -4.660 -2.512 1.420; H -4.358 -1.029 1.046; O -0.624 4.743 2.149; H -1.279 4.024 1.964; H -0.538 4.745 3.129; O 2.338 3.841 -0.896; H 3.006 4.543 -0.925; H 2.115 3.739 0.060; O 1.105 -3.875 0.365; H 0.632 -4.565 0.853; H 0.531 -3.079 0.444; O 4.739 0.742 0.643; H 5.565 1.247 0.591; H 4.244 0.964 -0.194; O -4.152 0.154 -0.194; H -4.536 0.957 0.229; H -3.198 0.371 -0.292; O -1.599 0.930 3.787; H -2.064 1.027 4.632; H -1.743 -0.018 3.495; O -2.300 2.605 1.713; H -2.103 2.023 2.486; H -1.986 2.086 0.941; O -4.978 2.462 1.152; H -4.041 2.582 1.449; H -5.471 2.241 1.957"}], "run_times": ["a search by a learned potential (OrbMol-v2, with a cheap continuum), with single points by B3LYP-D4 in C-PCM water in PySCF, 3 runs (3 to 15 atoms): 18 to 60 s each on 8 vCPUs (AMD EPYC, Intel Xeon).", "relaxation of the likeliest forms by B3LYP-D4 in C-PCM water, in PySCF, 3 runs (3 to 9 atoms): 17 to 154 s each on 4 vCPUs (AMD EPYC).", "a search by a learned potential (OrbMol-v2, with a cheap continuum), with single points and forces by B3LYP-D4 in C-PCM water in PySCF (15 atoms): 215 s on 8 vCPUs (Intel Xeon).", "relaxation of the likeliest forms by B3LYP-D4 in C-PCM water, in PySCF, 9 runs (12 to 18 atoms): 144 to 654 s each on 8 vCPUs (AMD EPYC, Intel Xeon).", "a search by a learned potential (OrbMol-v2, with a cheap continuum and a closed-shell stand-in for the centre), with single points by B3LYP-D4 in C-PCM water in PySCF (15 atoms): 76 s on 8 vCPUs (AMD EPYC).", "a search by a learned potential (OrbMol-v2, with a cheap continuum and a closed-shell stand-in for the centre), with single points and forces by B3LYP-D4 in C-PCM water in PySCF (15 atoms): 191 s on 8 vCPUs (AMD EPYC).", "vibrations by B3LYP-D4 in C-PCM water, in PySCF, 5 runs (3 to 12 atoms): 5 to 345 s each on 4 vCPUs (AMD EPYC).", "def2-TZVPD single points in PySCF, in four functionals in SMD water, and in ωB97M-V also in C-PCM and a vacuum, 18 runs (3 to 18 atoms): 11 to 1,039 s each on 4 vCPUs (AMD EPYC, Intel Xeon).", "a search for forms with more bound waters by a learned potential (OrbMol-v2, with a cheap continuum), with single points by B3LYP-D4 in C-PCM water in PySCF, 2 runs (15 to 21 atoms): 35 to 108 s each on 8 vCPUs (AMD EPYC).", "a search of outer waters by a learned potential (OrbMol-v2, with a cheap continuum), 11 runs (42 to 54 atoms): 516 to 1,342 s each on 32 vCPUs (AMD EPYC, Intel Xeon).", "relaxation with outer waters by B3LYP-D4 in C-PCM water, in PySCF, 19 runs (42 to 54 atoms): 342 to 1,455 s each on 16 vCPUs (AMD EPYC, Intel Xeon).", "a search of outer waters by a learned potential (OrbMol-v2, with a cheap continuum), with a closed-shell stand-in for the centre, 8 runs (42 to 54 atoms): 504 to 1,915 s each on 32 vCPUs (AMD EPYC, Intel Xeon).", "def2-TZVPD single points in PySCF, in three functionals in SMD water, 8 runs (42 to 48 atoms): 561 to 1,186 s each on 16 vCPUs (AMD EPYC, Intel Xeon).", "vibrations with outer waters by B3LYP-D4 in C-PCM water, in PySCF, 15 runs (42 to 54 atoms): 1,294 to 4,164 s each on 32 vCPUs (AMD EPYC, Intel Xeon).", "a search by a learned potential (OrbMol-v2, with a cheap continuum), with single points by B3LYP-D4 in C-PCM water in PySCF (21 atoms): 228 s on 16 vCPUs (AMD EPYC).", "a search by a learned potential (OrbMol-v2, with a cheap continuum), with single points and forces by B3LYP-D4 in C-PCM water in PySCF, 2 runs (21 atoms): 246 to 511 s each on 16 vCPUs (AMD EPYC).", "a search by a learned potential (OrbMol-v2, with a cheap continuum and a closed-shell stand-in for the centre), with single points by B3LYP-D4 in C-PCM water in PySCF (21 atoms): 162 s on 16 vCPUs (Intel Xeon).", "a search by a learned potential (OrbMol-v2, with a cheap continuum and a closed-shell stand-in for the centre), with single points and forces by B3LYP-D4 in C-PCM water in PySCF, 2 runs (21 atoms): 193 to 448 s each on 16 vCPUs (Intel Xeon).", "vibrations by B3LYP-D4 in C-PCM water, in PySCF, 3 runs (12 to 18 atoms): 135 to 380 s each on 16 vCPUs (AMD EPYC).", "def2-TZVPD single points in PySCF, in three functionals in SMD water, 3 runs (51 to 54 atoms): 805 to 1,244 s each on 32 vCPUs (AMD EPYC, Intel Xeon)."]}